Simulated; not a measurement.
{"formula": "CaCu3O4", "space_group": "Cmmm", "property": "infrared spectrum", "method": {"name": "r²SCAN, from the harmonic vibrations at Γ and the Born charges, with those charges from Berry phases, and with the electronic permittivity in HSE06", "program": "dft", "known_error": "In our tests of r²SCAN on 200 measured infrared and Raman lines of 41 crystals, half of the frequencies were within 1.6% and nine in ten within 7%, soft ones worst, but no intensity was compared with a measurement; none of those tests was on a magnet."}, "notes": ["In our tests HSE06's electronic permittivity was 5% below the measured one in MnO, and 7 to 25% below PBEsol+U's in four oxides.", "By symmetry, the optical modes are 3Ag + 3B1g + B2g + 2B3g, seen in Raman spectra alone; 3B1u + 4B2u + 4B3u, seen in infrared spectra alone; and Au, seen in neither.", "Only a few kinds of bond are examined in naming a mode's motion, so it may also stretch others.", "The lines are at their harmonic, transverse frequencies. Stability away from Γ wasn't calculated. Intensities are areas, averaged over directions and for a mole of the formula as it's written. A relative one has the largest as 100, and is null where symmetry forbids the line. Brackets give the direction of the field that is absorbed. Only the main shares of the kinetic energy are given.", "The remaining notes are on the crystal's structure and ground state.", "r²SCAN can choose the wrong magnetic order, or give one to a crystal that really has none."], "caution": "Some of these results are doubtful; see the notes after them.", "structure": {"cell": {"a": 5.421, "b": 10.829, "c": 3.271}, "sites": [["Ca", "2a", 0, 0, 0], ["Cu", "2c", 0.5, 0, 0.5], ["Cu", "4j", 0, 0.2505, 0.5], ["O", "8q", 0.2468, 0.1237, 0.5]], "relaxed_in": "r²SCAN", "starting_structure": "a calculated one from the Alexandria database"}, "values": {"infrared_active_lines": 11, "strongest_line_cm-1": 560, "its_intensity_km_per_mol": 1608, "total_intensity_km_per_mol": 4545, "highest_polar_longitudinal_frequency_cm-1": 702, "lines": [{"frequency_cm-1": 99, "symmetry": "Au", "relative_intensity": null, "raman_active": false, "kinetic_energy": "O 100%"}, {"frequency_cm-1": 106, "symmetry": "B3g", "relative_intensity": null, "raman_active": true, "kinetic_energy": "Cu 56%, O 44%"}, {"frequency_cm-1": 128, "symmetry": "B3g", "relative_intensity": null, "raman_active": true, "kinetic_energy": "O 56%, Cu 44%"}, {"frequency_cm-1": 137, "symmetry": "B1u (∥ c)", "relative_intensity": 0, "raman_active": false, "kinetic_energy": "Cu 99%"}, {"frequency_cm-1": 164, "symmetry": "B1u (∥ c)", "relative_intensity": 6, "raman_active": false, "kinetic_energy": "Ca 81%, Cu 19%"}, {"frequency_cm-1": 167, "symmetry": "B2g", "relative_intensity": null, "raman_active": true, "kinetic_energy": "O 100%"}, {"frequency_cm-1": 181, "symmetry": "B3u (∥ a)", "relative_intensity": 9, "raman_active": false, "kinetic_energy": "Ca 66%, Cu 30%"}, {"frequency_cm-1": 192, "symmetry": "B2u (∥ b)", "relative_intensity": 8, "raman_active": false, "kinetic_energy": "Ca 77%, Cu 21%"}, {"frequency_cm-1": 243, "symmetry": "Ag", "relative_intensity": null, "raman_active": true, "kinetic_energy": "Cu 93%"}, {"frequency_cm-1": 260, "symmetry": "B1u (∥ c)", "relative_intensity": 24, "raman_active": false, "kinetic_energy": "O 78%, Cu 18%"}, {"frequency_cm-1": 280, "symmetry": "B1g", "relative_intensity": null, "raman_active": true, "kinetic_energy": "Cu 60%, O 40%"}, {"frequency_cm-1": 286, "symmetry": "B3u (∥ a)", "relative_intensity": 3, "raman_active": false, "kinetic_energy": "Cu 75%, Ca 21%"}, {"frequency_cm-1": 322, "symmetry": "B2u (∥ b)", "relative_intensity": 13, "raman_active": false, "kinetic_energy": "Cu 80%"}, {"frequency_cm-1": 371, "symmetry": "B1g", "relative_intensity": null, "raman_active": true, "kinetic_energy": "O 78%, Cu 22%", "motion": "stretches Cu–O"}, {"frequency_cm-1": 419, "symmetry": "B3u (∥ a)", "relative_intensity": 14, "raman_active": false, "kinetic_energy": "O 89%", "motion": "stretches Cu–O"}, {"frequency_cm-1": 486, "symmetry": "B2u (∥ b)", "relative_intensity": 94, "raman_active": false, "kinetic_energy": "O 74%, Cu 26%", "motion": "stretches Cu–O"}, {"frequency_cm-1": 510, "symmetry": "B1g", "relative_intensity": null, "raman_active": true, "kinetic_energy": "O 82%, Cu 18%", "motion": "stretches Cu–O"}, {"frequency_cm-1": 556, "symmetry": "Ag", "relative_intensity": null, "raman_active": true, "kinetic_energy": "O 97%", "motion": "stretches Cu–O"}, {"frequency_cm-1": 560, "symmetry": "B3u (∥ a)", "relative_intensity": 100, "raman_active": false, "kinetic_energy": "O 81%, Cu 19%", "motion": "stretches Cu–O"}, {"frequency_cm-1": 612, "symmetry": "B2u (∥ b)", "relative_intensity": 11, "raman_active": false, "kinetic_energy": "O 91%", "motion": "stretches Cu–O"}, {"frequency_cm-1": 621, "symmetry": "Ag", "relative_intensity": null, "raman_active": true, "kinetic_energy": "O 96%", "motion": "stretches Cu–O"}]}, "ground_state": {"method": "r²SCAN", "program": "dft", "energy_above_hull_meV_per_atom": 67, "magnetic_order": "antiferromagnetic"}, "notes_on_the_results": {"notes": ["The second strongest line, at 486 cm⁻¹, is 94% as strong as the strongest, so a small error could make them change places.", "The Born charges, as means over directions and each element's atoms, are 2.69 for Ca, 1.80 for Cu and −2.02 for O. A line's dipole needn't follow from the mean Born charges, since their principal values run from 0.49 to 2.77 for Cu and from −2.50 to −1.09 for O.", "The remaining notes are on the crystal's structure and ground state.", "The crystal lies 67 meV per atom above another structure of this formula, one from the Materials Project in space group Pm-3n.", "Without a U, the gap in r²SCAN of a compound with moments on an open d shell can be several times too narrow."]}, "run_times": {"this_property": ["r²SCAN finite-difference Γ-point phonons with their ground state (16 atoms, 144 k-points, spin-polarised): 3.0 min on 16 vCPUs (AMD EPYC).", "r²SCAN single point with Berry-phase polarisation, 12 runs (16 atoms, 294 k-points, spin-polarised): 12 to 60 s each on 16 vCPUs (AMD EPYC), summing to 6.5 min.", "HSE06 single point (16 atoms, 48 k-points, spin-polarised): 23 s on 16 vCPUs (AMD EPYC).", "HSE06 DFPT permittivity and Born charges with their ground state (16 atoms, 48 k-points, further k-points of its own for the field's response, spin-polarised): 4.0 min on 32 vCPUs (AMD EPYC).", "Together these used 4.8 vCPU-hours."]}}